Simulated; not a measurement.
{"material": "A free film of polar orthorhombic (Pca2₁) Hf0.5Zr0.5O2 with (100) faces, 6 layers of cations thick, at its crystal's own lattice, with 1 × (O replaced by 2 F) on each face of the cell", "series": ["A free film of polar orthorhombic (Pca2₁) Hf0.5Zr0.5O2 with (100) faces, 6 layers of cations thick, at its crystal's own lattice, with both faces ended alike. What changes is the ending.", "A free film of a compound in the phase polar orthorhombic (Pca2₁) with (100) faces, 6 layers of cations thick, at its crystal's own lattice, with 1 × (O replaced by 2 F) on each face of the cell. What changes is the compound.", "A free film of Hf0.5Zr0.5O2 with faces that come from the fluorite cube's {100}, 6 layers of cations thick, at its crystal's own lattice, with 1 × (O replaced by 2 F) on each face of the cell. What changes is the phase and its face.", "A free film of polar orthorhombic (Pca2₁) Hf0.5Zr0.5O2 with (100) faces, 6 layers of cations thick, at its crystal's own lattice, with n × (O replaced by 2 F) on each face of the cell. What changes is the number n."], "method": "Plane-wave PAW DFT in VASP 6.6.1, with static nuclei and a 600 eV cutoff, on a neutral periodic film of Zr6Hf6O22F4 with 14 Å of vacuum and a dipole correction. It was cut from the crystal's r²SCAN+rVV10 structure (indexed on a cell of 5.248, 5.039 and 5.061 Å at 90.0°, 90.2° and 90.0°), with a face of 5.039 × 5.061 Å at 90.0°. Hf and Zr fill alternate planes, which cross the film. Energies are on a 2×2 k-mesh that is shifted off Γ. Levels are on a 2×2 one with Γ, which can miss a band's edge, and so are HSE06's energies, as differences from r²SCAN+rVV10's. One-shot HSE06 is HSE06's energy and levels on r²SCAN+rVV10's orbitals, without self-consistency. There is no vibrational energy, substrate or electrode. The learned potential PET-MAD, with an electrostatic term of ours, relaxed 858 arrangements of a face on 1 cut of the crystal, with the inside held, and then 30 whole films. With its steps, r²SCAN+rVV10 relaxed 3 structures, and this is the lowest that keeps the phase. The others ended +0.04 and +0.07 eV from it. No larger cell was searched, and no other phase unless the film fell into it. Every atom was free, with no symmetry. The other functionals' values are single points on that structure and on its crystal's. By our own marks, a film keeps its phase if at most a twentieth of its middle layers' bonds break, as few are new, and as vectors they lie within 0.35 Å of the crystal's on average. A bond that moves by over 1.2 Å counts as broken.", "known_errors": ["We have no measured energy for this sort of ending.", "The crystals' ionisation energies in HSE06, one-shot or self-consistent, against 9 from photoemission on oxides and GaN: 7% off on average (our mark is 10%), and 3 are too large in size; the changes between them are 71% off (mark 50%), and 24 of 27 go the right way. This missed our marks.", "A search with twice the effort, from another seed, found a lower form, by over 0.02 J/m², in 3 of 34 films with an ending or moved ions that keep their phase. The largest gain was 0.09 J/m², or 8% of their mean surface energy.", "The records give the forms so found, but a film with no such start may have missed as much.", "In PBEsol, Quantum ESPRESSO's energies for each area differ from VASP's by 1.1% on average, in 82 of our bare films.", "On average over the 306 of our bare Hf0.5Zr0.5O2 films that had both, one-shot HSE06 differs from self-consistent HSE06 by 0.2% in the energy for each area, +0.05 eV (+0.6%) in the ionisation energy and +0.13 eV (+2.4%) in the gap."], "doubts": ["Some of these results are doubtful; see the notes after them."], "thickness_at_the_crystal's_density_nm": 1.57, "r²SCAN+rVV10_phase": "Of the 42 bonds that its middle has as cut, it has broken 0, and it has made 0 new. As vectors they lie 0.04 Å from the crystal's. The coordination there is 6.7. So it keeps its phase.", "energies": {"about": "The film's energy over that of its crystal and the gases, for the area of its two faces, so it's their mean. The cell takes up 4 HF and gives off 2 H2O, as free molecules at 0 K.", "surface_energy_J_per_m2": {"r²SCAN+rVV10": 0.132, "r²SCAN": -0.072, "PBEsol": 0.007, "LDA": 0.043, "one-shot HSE06": -0.07, "HSE06": -0.073}, "the_compound's_usual_phase": "monoclinic (P2₁/c)", "the_film's_energy_over_that_phase's_crystal_and_the_gases_meV_per_cation": {"r²SCAN+rVV10": 73.8, "r²SCAN": 35.6, "PBEsol": 57.0, "LDA": 54.7, "one-shot HSE06": 47.6, "HSE06": 47.2}, "its_own_crystal's_part_of_that_meV_per_cation": {"r²SCAN+rVV10": 38.7, "r²SCAN": 54.6, "PBEsol": 55.2, "LDA": 43.3, "one-shot HSE06": 66.1, "HSE06": 66.5}, "coverage": "3.92 × (O replaced by 2 F) per nm²", "energy_of_the_change_from_the_bare_film_eV": {"for": "each (O replaced by 2 F)", "r²SCAN+rVV10": -2.772, "r²SCAN": -2.664, "PBEsol": -2.447, "LDA": -2.832, "one-shot HSE06": -2.422, "HSE06": -2.422, "methods_agree_on_the_sign": "yes"}}, "r²SCAN+rVV10_stress": {"about": "The film's stress beyond its crystal's, as the mean of its two faces. It's positive where a face would shrink, and x is along the cell's first axis.", "surface_stress_N_per_m": {"xx": 0.02, "yy": -0.61, "xy": -1.76}}, "r²SCAN+rVV10_polarisation": {"the_crystal's_bound_charge_by_formal_charges": "0.04 e on each face of the cell (3 μC/cm²), positive on the top", "cations'_mean_shift_against_the_anions_along_x_y_and_the_normal_A": {"in_the_crystal": [0.0, -0.288, 0.015], "in_the_film's_middle": [0.003, -0.279, 0.006]}, "about_that_shift": "The film's is the crystal's, plus the mean change in each middle cation's offset from the centre of the 8 anions that are its nearest in the unstrained crystal.", "that_shift_in_the_middle_along_the_crystal's_as_percent_of_it": 97}, "levels_eV": {"the_top's_vacuum_over_the_bottom's": {"r²SCAN+rVV10": -0.2, "r²SCAN": -0.2, "PBEsol": -0.18, "LDA": -0.17, "HSE06": -0.2}, "about_the_edges": "Against the vacuum beside each face. The film's own edges are its last filled and first empty levels, wherever in the film they lie. The crystal's edges are those of the bulk, placed by the mean potential at the middle layers' cations, so they leave out surface states and confinement.", "the_film's_own_edges": {"r²SCAN+rVV10": {"top": {"ionisation_energy": 8.09, "electron_affinity": 3.57}, "bottom": {"ionisation_energy": 8.29, "electron_affinity": 3.76}, "gap": 4.52}, "one-shot HSE06": {"top": {"ionisation_energy": 8.9, "electron_affinity": 3.1}, "bottom": {"ionisation_energy": 9.09, "electron_affinity": 3.29}, "gap": 5.8}, "HSE06": {"top": {"ionisation_energy": 8.89, "electron_affinity": 3.22}, "bottom": {"ionisation_energy": 9.09, "electron_affinity": 3.42}, "gap": 5.67}}, "the_crystal's_edges": {"r²SCAN+rVV10": {"top": {"ionisation_energy": 8.12, "electron_affinity": 3.63}, "bottom": {"ionisation_energy": 8.32, "electron_affinity": 3.83}, "gap": 4.49}, "one-shot HSE06": {"top": {"ionisation_energy": 8.87, "electron_affinity": 3.16}, "bottom": {"ionisation_energy": 9.07, "electron_affinity": 3.36}, "gap": 5.71}, "HSE06": {"top": {"ionisation_energy": 8.91, "electron_affinity": 3.29}, "bottom": {"ionisation_energy": 9.11, "electron_affinity": 3.49}, "gap": 5.62}}, "change_in_the_crystal's_ionisation_energy_from_the_bare_film_as_the_faces'_mean": {"r²SCAN+rVV10": 0.34, "one-shot HSE06": 0.33, "HSE06": 0.38, "methods_agree_on_the_sign": "yes"}}, "r²SCAN+rVV10_structure": {"about": "Coordinations are Hoppe's effective ones, with their weighted bond lengths. An anion's charge is Bader's, with its hydrogens'. A face's anions are those down to 1.2 Å under its outer layer of cations.", "space_group_within_0.05_A": "P1", "its_cut_leaves_two_like_faces": true, "the_crystal": {"coordination": 6.8, "bond_A": 2.139, "bader_charge_e": 2.67, "anions": ["4 O on 3 cations at 2.11 Å, -1.33 e", "4 O on 4 cations at 2.18 Å, -1.34 e"]}, "layers_of_cations_from_the_top": {"coordination": [6.1, 6.6, 6.7, 6.7, 6.6, 6.0], "bond_A": [2.087, 2.134, 2.137, 2.137, 2.134, 2.085], "bader_charge_e": [2.68, 2.67, 2.67, 2.67, 2.67, 2.68]}, "spacings_between_them_A": [2.635, 2.631, 2.629, 2.632, 2.634], "their_changes_from_the_crystal's_percent": [0.4, 0.3, 0.2, 0.3, 0.4], "each_face's_anions_and_any_foreign_ones_inside": {"top": ["2 F on 2 cations at 2.12 Å, -0.76 e", "1 O on 2 cations at 1.95 Å, -1.17 e", "1 O on 3 cations at 2.13 Å, -1.34 e"], "bottom": ["2 F on 2 cations at 2.12 Å, -0.76 e", "1 O on 2 cations at 1.95 Å, -1.17 e", "1 O on 3 cations at 2.13 Å, -1.34 e"]}, "cell_A": [[5.039, 0.0, 0.0], [0.0, 5.061, 0.0], [0.0, 0.0, 29.6]], "fractional_positions": {"F": "0.5455 0.4398 0.7631; 0.0347 0.5420 0.7480; 0.0315 0.0671 0.2519; 0.5506 0.9600 0.2369", "O": "0.4467 0.9410 0.7573; 0.9226 0.0747 0.7027; 0.4484 0.4812 0.6801; 0.4599 0.9846 0.6718; 0.9251 0.5788 0.6583; 0.0602 0.0853 0.6096; 0.5338 0.4709 0.5924; 0.5304 0.9752 0.5847; 0.0648 0.5813 0.5678; 0.9281 0.0855 0.5201; 0.4555 0.4739 0.5038; 0.4558 0.9776 0.4965; 0.9228 0.5838 0.4785; 0.0592 0.0869 0.4307; 0.5296 0.4755 0.4156; 0.5327 0.9787 0.4079; 0.0650 0.5875 0.3889; 0.9272 0.0908 0.3407; 0.4621 0.4872 0.3285; 0.4480 0.9904 0.3200; 0.9201 0.5830 0.2960; 0.4525 0.4565 0.2425", "Hf": "0.2714 0.2221 0.7245; 0.7322 0.2316 0.6391; 0.2638 0.2230 0.5499; 0.7251 0.2262 0.4611; 0.2594 0.2280 0.3725; 0.6958 0.2445 0.2810", "Zr": "0.6946 0.7370 0.7199; 0.2558 0.7224 0.6273; 0.7277 0.7252 0.5388; 0.2609 0.7258 0.4499; 0.7354 0.7389 0.3607; 0.2702 0.7309 0.2742"}}, "notes_on_the_results": {"doubts": ["The bare film that its change counts from is only metastable, 0.04 J/m² over one that has left the phase, in r²SCAN+rVV10."]}, "run_times": ["a crystal's r²SCAN+rVV10 relaxation in VASP, with steps from PET-MAD, 2 runs (12 atoms): 255 to 281 s each on 16 vCPUs (AMD EPYC, Intel Xeon).", "a search of the faces with the learned potential PET-MAD, 5 runs (36 to 38 atoms): 144 to 308 s each on 16 vCPUs (AMD EPYC, Intel Xeon).", "a film's r²SCAN+rVV10 relaxation in VASP, with steps from PET-MAD, 5 runs (36 to 38 atoms): 528 to 1,089 s each on 16 vCPUs (AMD EPYC).", "relaxations with the learned potential PET-MAD, 3 runs (36 to 38 atoms): 28 to 48 s each on 8 vCPUs (Intel Xeon).", "a film's single points in VASP, in r²SCAN+rVV10, r²SCAN, PBEsol and the LDA, with Bader's charges by critic2, 2 runs (36 to 38 atoms): 488 to 613 s each on 16 vCPUs (AMD EPYC).", "a film's one-shot HSE06 single point in VASP, after one in r²SCAN+rVV10, 2 runs (36 to 38 atoms): 352 to 378 s each on 16 vCPUs (AMD EPYC, Intel Xeon).", "a film's HSE06 single point in VASP, after one in r²SCAN+rVV10, 2 runs (36 to 38 atoms): 1,780 to 3,550 s each on 32 vCPUs (AMD EPYC).", "a crystal's single points in VASP, in r²SCAN+rVV10, r²SCAN, PBEsol and the LDA, with Bader's charges by critic2 (12 atoms): 170 s on 8 vCPUs (AMD EPYC).", "a crystal's one-shot HSE06 single point in VASP, after one in r²SCAN+rVV10, 3 runs (12 atoms): 130 to 210 s each on 8 vCPUs (AMD EPYC).", "a crystal's HSE06 single point in VASP, after one in r²SCAN+rVV10 (12 atoms): 836 s on 16 vCPUs (AMD EPYC).", "a crystal's single points in VASP, in r²SCAN+rVV10, r²SCAN, PBEsol and the LDA, with Bader's charges by critic2, 2 runs (12 atoms): 169 to 322 s each on 16 vCPUs (AMD EPYC).", "a crystal's HSE06 single point in VASP, after one in r²SCAN+rVV10, 2 runs (12 atoms): 929 to 1,161 s each on 32 vCPUs (AMD EPYC).", "a molecule's r²SCAN+rVV10 relaxation in VASP, and its single points in the other functionals, 2 runs (2 to 3 atoms): 457 to 496 s each on 16 vCPUs (AMD EPYC)."]}